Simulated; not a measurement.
{"material": "amorphous Hf₅₄Al₁₉Si₁₉Sr₈ oxide", "family": "amorphous high-κ oxides", "design": {"base": "Hf", "second": "Si", "second_percent": 19, "third": "Al", "third_percent": 19, "fourth": "Sr", "fourth_percent": 8, "nitrogen": 0}, "nominal_atomic_percent": {"Al": 6.73, "Hf": 19.12, "O": 64.6, "Si": 6.73, "Sr": 2.83}, "method": "The learned potential PET-MAD-S 1.6 cooled 6 melts of about 99 atoms (starting temperature 4100 to 4500 K) at 91 to 99 K/ps, with its pressure corrected to DFT's, to 45% of their starting temperature, and then to 300 K in a few ps. r²SCAN+rVV10 then relaxed each glass's atoms and volume at 0 K. Springs kept the hot anions from pairing. So fast a quench leaves more disorder than a real glass has, and the composition may really crystallise or unmix. VASP then calculated the cells in r²SCAN+rVV10 at one k-point, without spin. A cell counts as relaxed if no force is over 0.15 eV/Å. A learned potential proposes how the ions follow a strain or a field, and directions in which it slides are pinned. That can leave one cell's modulus a fifth too high. The moduli are Voigt's averages, an upper bound. Neighbours are counted within 1.32 times the cation's usual distance to its three nearest anions, and their means are over the cations. The mean bond length averages each kind of bond's median. The formation energy is from the elements' crystals and molecules, whose runs had their own cutoff and k-meshes, with no correction. The electrons' responses are plain r²SCAN's. The spectrum is of independent electrons on a finer mesh, with the empty bands raised by HSE06's shift. Tauc's line is fitted where α is 30,000 to 200,000 per cm, and no gap is given where it ends well below the cells' lowest transitions. The index is at 633 nm, from ε∞ in a finite field, with that spectrum's dispersion.", "check_against_measurements": {"summary": "Against measurements on dense films and bulk glasses of oxides and oxynitrides, this method's mean error, and its root-mean-square error in a change, were: density 1% low and 5% (45 cases); Young's modulus 18% low and 21% (29 cases); index 1% high and 3% (34 cases); dielectric constant κ 3% low and 37% (76 cases); Tauc gap 13% low and 23% (31 cases, and 1 with no value). Over amorphous materials of all sorts, they were 1% high and 2% for 50 bond lengths, and 1% high and 13% for 53 coordination numbers. No formation energy or thermal conductivity was compared.", "properties": {"density": {"bar": "met", "least_change_taken_as_resolved": "12%"}, "Young's modulus": {"bar": "missed, with an error in a change of 21% (23% among films), against a bar of 11% and 64% for predicting no change", "least_change_taken_as_resolved": "26%"}, "refractive index": {"bar": "missed, with an error in a change of 4.1% among films, against a bar of 3.5% and 19% for predicting no change", "least_change_taken_as_resolved": "7%"}, "dielectric constant κ": {"bar": "missed, with an error in a change of 37% (45% among films), against a bar of 15% and 90% for predicting no change", "least_change_taken_as_resolved": "57%"}, "Tauc gap": {"bar": "missed, with an error in a change of 23%, against a bar of 9% and 39% for predicting no change", "least_change_taken_as_resolved": "26%"}, "mean bond length": {"bar": "missed, with an error in a change of 2.7% among films, against a bar of 2% and 22% for predicting no change", "least_change_taken_as_resolved": "4%"}, "mean coordination number": {"bar": "missed, with an error in a change of 13% (15% among films), against a bar of 10% and 69% for predicting no change", "least_change_taken_as_resolved": "17%"}}}, "density_g_per_cm3": {"mean": 6.715, "standard_error": 0.063, "cells": 6}, "youngs_modulus_gpa": {"mean": 126.484, "standard_error": 2.861, "cells": 5}, "refractive_index": {"mean": 1.892, "standard_error": 0.007, "cells": 4}, "static_dielectric_constant": {"mean": 13.48, "standard_error": 0.416, "cells": 4}, "tauc_gap_ev": {"mean": 5.785, "standard_error": 0.083, "cells": 4}, "mean_coordination": {"mean": 5.578, "standard_error": 0.013, "cells": 6}, "mean_bond_length_angstrom": {"mean": 2.043, "standard_error": 0.004, "cells": 6}, "formation_energy_ev_per_atom": {"mean": -3.471, "standard_error": 0.006, "cells": 6}, "reuss_lower_bound_on_youngs_modulus_gpa": 115.72, "neighbours": {"Al": {"O": {"number": 4.35, "median_distance_angstrom": 1.788}}, "Hf": {"O": {"number": 6.325, "median_distance_angstrom": 2.1}}, "O": {"Al": {"number": 0.452, "median_distance_angstrom": 1.788}, "Hf": {"number": 1.873, "median_distance_angstrom": 2.1}, "Si": {"number": 0.416, "median_distance_angstrom": 1.63}, "Sr": {"number": 0.317, "median_distance_angstrom": 2.61}}, "Si": {"O": {"number": 4.0, "median_distance_angstrom": 1.63}}, "Sr": {"O": {"number": 7.176, "median_distance_angstrom": 2.61}}}, "spectrum": {"note": "Near and below the gap it includes the defect states that so fast a quench leaves.", "photon_energy_ev": [4.8, 5.3, 5.8, 6.3, 6.8, 7.3, 7.8, 8.3, 8.8], "epsilon_2": [0.0, 0.002, 0.039, 0.279, 0.99, 2.043, 3.177, 3.751, 3.865]}, "notes_on_the_results": {"remarks": ["Cell 6 gave no elastic constants. They came out unstable, which this method's noise can cause.", "HSE06's highest filled and lowest empty levels at Γ, which may be a defect's, lie 5.18, 5.55, 5.27, 5.67 eV apart in the cells. It puts the six levels on each side of the gap 1.13 eV further apart, on average, than r²SCAN does.", "Tauc's line is fitted to the cells' mean r²SCAN spectrum of independent electrons, raised by that much, where α is 30,000 to 200,000 cm⁻¹. α first reaches 10,000 cm⁻¹ at 5.95 eV and 100,000 cm⁻¹ at 6.65 eV.", "The cells' own indices are 1.895, 1.873, 1.908, 1.893, and those cells' mean density is 6.748 g/cm³."]}, "run_times": ["melt and quench on the learned potential PET-MAD-S 1.6 (with VASP's single points, to correct its pressure), 6 runs (99 to 101 atoms): 2,920 to 3,459 s each on 4 vCPUs (Intel Xeon).", "r²SCAN+rVV10 relaxation in VASP, 6 runs (99 to 101 atoms): 426 to 1,482 s each on 16 vCPUs (AMD EPYC).", "r²SCAN response to a field in VASP, 4 runs (99 to 101 atoms): 1,143 to 1,814 s each on 16 vCPUs (AMD EPYC).", "r²SCAN+rVV10 force constants in VASP, 4 runs (99 to 101 atoms): 623 to 901 s each on 16 vCPUs (AMD EPYC).", "r²SCAN+rVV10 elastic constants in VASP, 5 runs (99 to 101 atoms): 956 to 3,955 s each on 16 vCPUs (AMD EPYC).", "HSE06 levels in VASP, 4 runs (99 to 101 atoms): 182 to 245 s each on 16 vCPUs (AMD EPYC).", "r²SCAN optical spectrum in VASP, 4 runs (99 to 101 atoms): 445 to 863 s each on 16 vCPUs (AMD EPYC).", "r²SCAN+rVV10 elastic constants in VASP, with no result: 1,862 s on 16 vCPUs (AMD EPYC)."]}